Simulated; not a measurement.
{"formula": "RbNa2Ag3As2", "space_group": "R-3m", "property": "relaxed structure and formation energy", "method": {"name": "r²SCAN+rVV10", "program": "dft"}, "notes": ["A learned potential took the relaxation's first steps, and DFT finished it. No distortion of lower symmetry was looked for, except any that an order of spins or orbitals brings, so the crystal may be unstable against one.", "The hull is built from a list of measured and predicted phases of these elements, in the same method. Most of those were relaxed by a learned potential and then loosely by DFT, which in a few left the potential's cell as it was.", "In our tests the cohesive energies of 22 transition metals missed by 0.4 eV per atom on average, and a compound carries its elements' errors in proportion.", "The formation energy is relative to bcc Rb, bcc Na, fcc Ag and grey As.", "Our list of phases has no other structure of this formula, so none was compared."], "caution": "Some of these results are doubtful; see the notes after them.", "values": {"formation_energy_eV_per_atom": -0.379, "energy_above_hull_meV_per_atom": 0, "cohesive_energy_eV_per_atom": 2.72, "band_gap_eV": 0.76, "gap_is_direct": true, "least_direct_gap_eV": 0.76, "density_g_per_cm3": 5.17, "volume_Å3_per_atom": 24.3, "magnetic_order": "none", "dimensions_of_bonding": 3, "is_polar": false, "nearest_neighbours_Å": {"Ag–As": 2.55, "Na–As": 3.09, "Rb–As": 3.62}, "neighbours": {"Rb": "6 As at 3.62 Å", "Na": "4 As (1 at 3.09 and 3 at 3.29 Å) [NaAs₄, with angles of 89 and 120°]", "Ag": "2 As at 2.55 Å (180° apart) and 4 Ag at 2.85 Å", "As": "3 Ag at 2.55 Å, 4 Na (1 at 3.09 and 3 at 3.29 Å) and 3 Rb at 3.62 Å"}, "shortest_distances_of_other_pairs_Å": {"Na–Ag": 3.41, "Rb–Na": 3.65, "Na–Na": 3.74, "Rb–Ag": 3.83}, "lowest_mixture_of_other_formulas": [{"formula": "Na2AgAs", "space_group": "Cmcm", "share_of_atoms": 0.5, "formation_energy_eV_per_atom": -0.449, "structure_is_from": "the Materials Project"}, {"formula": "Rb3Ag3As2", "space_group": "R-3m", "share_of_atoms": 0.2, "formation_energy_eV_per_atom": -0.416, "structure_is_by_analogy": true}, {"formula": "Ag", "share_of_atoms": 0.175}, {"formula": "Rb2As3", "space_group": "Fmmm", "share_of_atoms": 0.125, "formation_energy_eV_per_atom": -0.538, "structure_is_from": "the Materials Project"}], "energy_above_that_mixture_meV_per_atom": -4}, "structure": {"cell": {"a": 5.697, "c": 20.747}, "sites": [["Rb", "3a", 0, 0, 0], ["Na", "6c", 0, 0, 0.4099], ["Ag", "9d", 0.5, 0, 0.5], ["As", "6c", 0, 0, 0.2609]], "relaxed_in": "r²SCAN+rVV10", "before_relaxation": {"source": "a calculated one, made by putting other elements into a structure from the Materials Project or the Crystallography Open Database and relaxing it with the learned potential PET-OMat", "space_group": "R-3m", "cell": {"a": 5.841, "c": 20.75}, "sites": [["Rb", "3a", 0, 0, 0], ["Na", "6c", 0, 0, 0.4119], ["Ag", "9d", 0.5, 0, 0.5], ["As", "6c", 0, 0, 0.2605]]}}, "notes_on_the_results": {"notes": ["Through its 4 As, Na shares edges with 3 Na, and corners with 6 Na (Na–As–Na 120°). That count leaves out Rb and Ag.", "No moments survive from a start with parallel spins.", "The band gap is direct, at the zone-boundary point k = (0, 0, 1.5). Here k is in the reciprocal axes of the conventional cell.", "At its size, the gap in r²SCAN+rVV10 is typically 20 to 40% too narrow, by our tests, and can be under half the real one."], "on_the_method": {"known_error": "On compounds with a large volume per atom in our tests, it missed measured formation enthalpies by 0.06 eV per atom and volumes by 1.7% on average. Its competing phases and elements may have used any of our builds. Put on one zero, their energies agreed within 0.13 meV per atom in nine of ten, but about one magnetic run in fifty ended in another state."}}, "run_times": {"relaxation_and_ground_state": ["r²SCAN+rVV10 single point, 3 runs (8 atoms): from 15 s (256 k-points) to 21 s (245 k-points) on 4 vCPUs (Intel Xeon), summing to 53 s.", "r²SCAN+rVV10 relaxation (8 atoms, 108 k-points, 6 steps): 18 s on 4 vCPUs (Intel Xeon).", "r²SCAN+rVV10 single point with band energies (8 atoms, 196 k-points, bands at 91 k-points): 25 s on 16 vCPUs (Intel Xeon).", "r²SCAN+rVV10 single point with band energies (8 atoms, 196 k-points, bands at 26 k-points): 14 s on 4 vCPUs (Intel Xeon).", "Together these used 12 vCPU-minutes."]}}